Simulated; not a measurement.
{"formula": "CdSn2F6·6H2O", "space_group": "P-1", "property": "lattice thermal conductivity", "of": {"temperature_K": 600}, "method": {"name": "the phonons' Boltzmann equation with three-phonon, four-phonon and isotope scattering, and wave-like tunnelling between branches, on forces from r²SCAN+rVV10", "program": "The DFT code, phono3py 4.13 and FourPhonon 1.3, with our own scripts for the force constants", "known_error": "In our tests near 300 K, some in PBEsol, crystals that were too anharmonic for this method or had imaginary modes came out at 0.3 to 4 times the measured value."}, "notes": ["The crystal is taken as perfectly ordered, and any mixing of its elements on one kind of site, as in a solid solution, would usually lower the conductivity, and greatly if their masses differ widely.", "An element's sites are numbered in the order in which the structure lists them.", "Wavevectors q are in the reciprocal axes of the conventional cell.", "The values leave out spin–orbit coupling.", "The remaining notes are on the crystal's structure and ground state.", "In a crystal of molecules, the gap in r²SCAN+rVV10 was typically 35 to 45% narrower than by G₀W₀ in our tests."], "caution": "Some of these results are doubtful; see the notes after them.", "structure": {"cell": {"a": 6.562, "b": 7.064, "c": 7.031, "alpha": 78.27, "beta": 80.32, "gamma": 69.72}, "sites": [["Cd", "1a", 0, 0, 0], ["Sn", "2i", 0.3437, 0.3284, 0.3815], ["O", "2i", 0.1855, 0.8295, 0.2629], ["O", "2i", 0.2208, 0.7404, 0.8233], ["O", "2i", 0.2242, 0.1859, 0.8744], ["H", "2i", 0.0933, 0.7938, 0.3803], ["H", "2i", 0.1297, 0.7149, 0.7399], ["H", "2i", 0.2578, 0.264, 0.9586], ["H", "2i", 0.2583, 0.6181, 0.9243], ["H", "2i", 0.2671, 0.9076, 0.2988], ["H", "2i", 0.3632, 0.0994, 0.8163], ["F", "2i", 0.0301, 0.3004, 0.4165], ["F", "2i", 0.2993, 0.4131, 0.0884], ["F", "2i", 0.4298, 0.0341, 0.3157]], "relaxed_in": "r²SCAN+rVV10", "starting_structure": "a calculated one from the Materials Project"}, "values": {"conductivity_W_per_m_K": null}, "ground_state": {"method": "r²SCAN+rVV10", "program": "dft", "energy_above_hull_meV_per_atom": 0, "magnetic_order": "none"}, "notes_on_the_results": {"notes": ["The conductivity isn't settled, since in displacements as large as thermal motion's at 600 K the cubic forces are 37.3% of the harmonic ones, and we trust force constants of the lattice at rest only up to 30%. The fitted force constants give no imaginary phonon.", "Its phonons' widths are on average 53.1% of their frequencies, counting none as over 100%, where we trust this perturbation theory only up to 8%. Without four-phonon scattering, whose calculated rates are unsure once they are so high, the mean width would be 17.2%. Much of the heat would pass by tunnelling between modes, which this method overestimates in a crystal of weakly bound layers, chains or molecules. The solution itself came to 3.07 W/(m K), as a mean over directions. That and the figures below may be far off, and count as no values. In our tests, crystals that were too anharmonic mostly came out at 0.4 to 0.9 times their measured conductivities, but CuI at 4 times. The force constants were fitted to the forces in 142 randomly displaced supercells, with Born charges found by perturbation theory with r²SCAN.", "By direction, the solution came to 3.34 W/(m K) along a, 3.02 along b and 3.43 along c, and its principal values are 2.11, 3.37 and 3.74. The lowest lies 27° from the normal to a and c. The lowest isn't settled, since much of it is tunnelling between modes, which this method overestimates across weakly bound layers or chains. The middle principal value, 3.37, may be too high, since 97% of it is tunnelling between modes, which this method overestimates across weakly bound chains or molecules.", "The heat capacity is 2.77 MJ/(m³ K). In displacements as large as classical thermal motion's, the cubic forces are 37% of the harmonic ones. The strongest bonds set that figure, which says little of a loosely held atom. Over all the modes, most of which carry little heat, the phonons' widths are on average 53.1% of their frequencies, and would be 17.2% without four-phonon scattering. Four-phonon collisions make 47% of the scattering of those that carry the heat.", "Half of the heat is carried by phonons below 33 cm⁻¹, and nine tenths below 343, in a spectrum that reaches 3525 and whose widest gap runs from 1660 to 3329. Half is carried by free paths of over 0.55 nm, in modes that hold 1.2% of the heat capacity. Half is carried by phonons that are faster than 1.4 km/s, and half by those that live longer than 0.41 ps. These medians follow whichever modes still carry the heat, so more scattering can raise them.", "By frequency, in steps of 50 cm⁻¹ from zero, the shares of the heat are 63, 8, 3, 5, 5, 4, 2, 3 and 3%, with 4% above 450. By branch, counted from the lowest at each wavevector, the first 6 carry 16, 24, 20, 2, 2 and 2%, and the other 75 together 35%.", "These are the 8 modes with the largest shares of the heat on this mesh of 175 wavevectors, each with its number of equivalent wavevectors, its frequency, speed and lifetime, and their joint share: branch 3 at q = (1/7, 0, 0), ×2, 19 cm⁻¹, 2.6 km/s, 2.0 ps, 3.8%; branch 2 at q = (0, 1/5, 0), ×2, 16 cm⁻¹, 2.0 km/s, 2.6 ps, 3.7%; branch 3 at q = (0, 0, 1/5), ×2, 28 cm⁻¹, 2.7 km/s, 1.2 ps, 3.5%; branch 2 at q = (1/7, 0, 0), ×2, 12 cm⁻¹, 1.8 km/s, 2.8 ps, 2.6%; branch 2 at q = (0, 0, 1/5), ×2, 16 cm⁻¹, 1.7 km/s, 2.2 ps, 2.5%; branch 2 at q = (1/7, 1/5, 0), ×2, 17 cm⁻¹, 1.6 km/s, 2.2 ps, 2.0%; branch 1 at q = (1/7, 0, 0), ×2, 7 cm⁻¹, 2.1 km/s, 1.7 ps, 2.0%; branch 1 at q = (0, 1/5, 0), ×2, 12 cm⁻¹, 1.4 km/s, 2.4 ps, 1.8%. The modes nearest Γ also stand for the longer waves that the mesh misses, so their shares, and those of the lowest frequencies, depend on the mesh. The four-phonon rates are sampled at random, so the lifetime and share of a mode that is scattered mostly that way can be far off.", "It would be 3% higher without four-phonon scattering, the same with one isotope of each element, and the same by relaxation times, which treat every collision as resisting the flow. Tunnelling between modes gives 97% of it, or 3.0 W/(m K), which is left out of the shares of the heat above. In grains of 100 nm, whose walls scatter every phonon, it is 3.07 W/(m K), or 100% as much. That includes 3.0 W/(m K) of tunnelling, which was calculated again with the walls' scattering added to the modes' widths. Of the heat in those grains, tunnelling aside, half is carried below 33 cm⁻¹ and nine tenths below 346, and the lowest three branches carry 58%. Tunnelling isn't calculated again for the mean values without four-phonon scattering and with one isotope of each element, but is held at 3.0 W/(m K).", "By the fitted force constants, the lowest optical mode at Γ is 57 cm⁻¹, with 54% of its kinetic energy on Sn, 30% on F (22% on F2) and 14% on O; and the lowest mode of the waves that double the cell, at q = (1/2, 1/2, 1/2), is 14 cm⁻¹, with 43% of its kinetic energy on F (26% on F3), 25% on Sn, 16% on O and 13% on Cd. Under 40 cm⁻¹ the fit can be off by tens of cm⁻¹, and can hide a weak instability. A mode can be low because its atoms are heavy, so these shares needn't show which atom is held most loosely.", "At 600 K its phonons are strongly damped. Heat then also shifts their frequencies, which is left out, and can change the value by a third or more. The widths and the four-phonon share may be too high, and the conductivity too low, since the crystal has stiff bonds, with phonons up to 3525 cm⁻¹, and where such bonds swing, as in a molecular ion, this method can overstate four-phonon scattering. Hydrogen's zero-point motion is large, and its effect on the force constants is left out. In our test, r²SCAN gave LiH 1.5 times its measured conductivity, and NaH 3 times a pressed pellet's.", "In its harmonic spectrum, by frozen waves, a mode at Γ or on the zone's boundary is too soft, beside the calculation's noise, to be sure of its frequency or that it's real."]}, "run_times": {"this_property": ["Drawing of randomly displaced supercells: 6 s on 4 vCPUs (Intel Xeon).", "r²SCAN+rVV10 single point, 146 runs: from 6 s (81 atoms, 4 k-points) to 36 s (135 atoms, 4 k-points) on 16 vCPUs (Intel Xeon), summing to 37 min.", "r²SCAN DFPT permittivity and Born charges with their ground state (27 atoms, 36 k-points, further k-points of its own for the field's response): 26 s on 16 vCPUs (Intel Xeon).", "phono3py and FourPhonon, phonon Boltzmann transport with three-phonon scattering and randomly sampled four-phonon processes, after a fit of force constants to given forces (27 atoms, 175 three-phonon q-points): 33 min on 16 vCPUs (AMD EPYC).", "Together these used 19 vCPU-hours."]}}